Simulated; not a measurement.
{"formula": "Sr3B2S6", "space_group": "C2/c", "property": "electric field gradients and quadrupole couplings", "method": {"name": "r²SCAN", "program": "dft", "known_error": "In our tests on 74 crystals, 83 quadrupole couplings of various elements lay typically 10% from the measured ones, and within 25% four times in five, though small ones can be far off."}, "notes": ["The gradients are for atoms at rest. Vzz is the tensor's principal value of largest size. A coupling is the size of eQVzz/h, for the isotope's tabulated quadrupole moment Q (Stone, IAEA, INDC(NDS)-0833, 2021). A site's number counts its element's sites in the structure's order.", "The remaining notes are on the crystal's structure and ground state.", "The gap in r²SCAN is typically 20 to 30% too narrow, by our tests."], "caution": "Some of these results are doubtful; see the notes after them.", "values": {"sites": {"Sr1": {"Vzz_1e21_V_per_m2": 0.69, "asymmetry": 0.04, "isotope": "87Sr", "quadrupole_coupling_size_MHz": 5.08, "highest_NQR_line_MHz": 0.846}, "Sr2": {"Vzz_1e21_V_per_m2": -2.2, "asymmetry": 0.77, "isotope": "87Sr", "quadrupole_coupling_size_MHz": 16.2, "highest_NQR_line_MHz": 2.57}, "B": {"Vzz_1e21_V_per_m2": 2.57, "asymmetry": 0.05, "Vzz_axis": "at 90° to its shortest bond (to S)", "isotope": "11B", "quadrupole_coupling_size_MHz": 2.53, "highest_NQR_line_MHz": 1.26}, "S1": {"Vzz_1e21_V_per_m2": 7.91, "asymmetry": 0.92, "isotope": "33S", "quadrupole_coupling_size_MHz": 13.3, "highest_NQR_line_MHz": 7.5}, "S2": {"Vzz_1e21_V_per_m2": 8.31, "asymmetry": 0.96, "isotope": "33S", "quadrupole_coupling_size_MHz": 13.9, "highest_NQR_line_MHz": 7.97}, "S3": {"Vzz_1e21_V_per_m2": -9.21, "asymmetry": 0.82, "isotope": "33S", "quadrupole_coupling_size_MHz": 15.5, "highest_NQR_line_MHz": 8.56}}}, "structure": {"cell": {"a": 10.241, "b": 6.646, "c": 15.514, "beta": 102.26}, "sites": [["Sr", "4e", 0, 0.0197, 0.25], ["Sr", "8f", 0.1631, 0.4863, 0.5868], ["B", "8f", 0.1383, 0.3966, 0.8648], ["S", "8f", 0.0743, 0.2027, 0.9295], ["S", "8f", 0.1108, 0.3417, 0.3923], ["S", "8f", 0.2216, 0.3068, 0.78]], "relaxed_in": "r²SCAN", "starting_structure": "a measured one from the Crystallography Open Database"}, "ground_state": {"method": "r²SCAN", "program": "dft", "energy_above_hull_meV_per_atom": 0, "magnetic_order": "none"}, "notes_on_the_results": {"notes": ["By Löwdin's projections, B's p orbital along the axis of Vzz holds 0.60 electrons, and the two across it 0.84 each on average. These counts move charge from anions to cations, so they compare only between sites with like neighbours, and to about 0.03 electron. They can explain a change of tens of percent in a gradient, but no smaller one.", "Where the asymmetry is near 1, Vzz's sign and axis say little."]}, "run_times": {"this_property": ["r²SCAN single point with electric field gradients (22 atoms, 72 k-points): 8 s on 16 vCPUs (Intel Xeon).", "r²SCAN single point (22 atoms, 72 k-points): 8 s on 16 vCPUs (AMD EPYC).", "Together these used 4.3 vCPU-minutes."]}}